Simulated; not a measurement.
{"formula": "CaZn2F6", "space_group": "P-31m", "property": "dielectric response", "method": {"name": "r²SCAN perturbation theory, at 0 K", "program": "dft", "known_error": "In our tests against measurements, in r²SCAN, electronic permittivities of main-group and closed-shell compounds were typically 4% too high (65 crystals), and static ones under 20 were 4% off (85, mostly measured at room temperature)."}, "notes": ["The indices and the reflectance, at normal incidence, hold well below the gap and above the vibrations, and the polarisability is by Clausius and Mossotti's relation. A single permittivity is a mean over directions, and the single index and the reflectance follow from the mean electronic permittivity. The principal indices are listed lowest first, and the birefringence is their spread.", "Tensors have x along a and y in the plane of a and b, and a Born tensor is that of the atom at its site's listed position, with a row for each direction of the field.", "The listed frequencies are harmonic, at Γ and transverse, with each degenerate set given once. Stability away from Γ wasn't calculated.", "The remaining notes are on the crystal's structure and ground state.", "The gap of a halide in r²SCAN is typically 25 to 35% too narrow, by our tests."], "values": {"static_permittivity": 7.11, "electronic_permittivity": 2.23, "ionic_permittivity": 4.88, "refractive_index": 1.49, "principal_refractive_indices": [1.471, 1.502, 1.502], "birefringence": 0.031, "reflectance_below_the_gap": 0.039, "electronic_polarisability_Å3_per_formula_unit": 8.07, "static_permittivity_tensor": [[6.88, 0, 0], [0, 6.88, 0], [0, 0, 7.56]], "electronic_permittivity_tensor": [[2.26, 0, 0], [0, 2.26, 0], [0, 0, 2.16]], "born_charges_e": [{"site": "Ca", "mean": 2.43, "tensor": [[2.36, 0, 0], [0, 2.36, 0], [0, 0, 2.59]]}, {"site": "Zn", "mean": 2.17, "tensor": [[2.31, 0, 0], [0, 2.31, 0], [0, 0, 1.9]]}, {"site": "F", "mean": -1.13, "tensor": [[-1.1, 0, -0.34], [0, -1.23, 0], [-0.36, 0, -1.06]]}], "infrared_active_frequencies_cm-1": [124, 176, 216, 279, 313, 332, 348], "permittivity_that_each_adds": [1.16, 1.55, 0.07, 0.01, 0.08, 1.38, 0.64], "other_optical_frequencies_cm-1": [104, 146, 230, 234, 259, 340, 409, 411, 458], "highest_polar_longitudinal_frequency_cm-1": 491}, "structure": {"cell": {"a": 5.25, "c": 4.883}, "sites": [["Ca", "1a", 0, 0, 0], ["Zn", "2d", "1/3", "2/3", 0.5], ["F", "6k", 0.3516, 0, 0.2746]], "relaxed_in": "r²SCAN", "starting_structure": "a calculated one from the Alexandria database"}, "ground_state": {"method": "r²SCAN", "program": "dft", "energy_above_hull_meV_per_atom": 17, "magnetic_order": "none"}, "notes_on_the_results": {"notes": ["Of the 4.88 that the ions add to the mean permittivity, 1.55 comes from the vibration at 176 cm⁻¹ (kinetic energy 85% F and 11% Zn), 1.38 from that at 332 cm⁻¹ (76% F and 14% Zn) and 1.16 from that at 124 cm⁻¹ (75% F and 22% Ca). The polar vibrations' mean frequency, weighted by what each adds and taken over inverse squares, is 183 cm⁻¹.", "The lowest optical vibration's kinetic energy is 89% Zn and 11% F, and the highest one's 100% F.", "The structure's symmetry forbids piezoelectricity."]}, "run_times": {"this_property": ["r²SCAN DFPT Γ-point phonons, permittivity and Born charges with their ground state (9 atoms, 96 k-points, further k-points of its own for the field's response): 13 s on 16 vCPUs (AMD EPYC)."]}}